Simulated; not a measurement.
{"formula": "Na2SnGeP2", "space_group": "P3m1", "property": "Mössbauer parameters", "of": {"nucleus": "119Sn"}, "method": {"name": "r²SCAN+rVV10", "program": "dft", "known_error": "In our tests its isomer shifts missed 27 measured ones by 0.12 mm/s on average, and its splittings were typically a quarter off, and too large for tin(II)."}, "notes": ["The parameters are for atoms at rest. Velocities are for the γ ray of 23.87 keV. The splitting has the sign of eQVzz, for the excited level's tabulated quadrupole moment Q of −132 mb (Stone, IAEA, INDC(NDS)-0833, 2021).", "The isomer shift is against CaSnO₃ or SnO₂, from the density at the nucleus by a straight line that is fitted to the measured shifts of 27 sites. How well it ranks similar crystals hasn't been tested.", "Spin–orbit coupling is left out, which can move the gradients at and beside Sn. In our tests it moved some heavy elements' by next to nothing, and Bi's in Bi₂Se₃ by over half."], "caution": "The crystal's structure or ground state is in some doubt; see the notes after the results.", "values": {"sites": {"Sn": {"isomer_shift_mm_per_s": 2.16, "quadrupole_splitting_mm_per_s": 1.41, "Vzz_1e21_V_per_m2": -17.0, "asymmetry": 0, "Vzz_axis": "along c"}}}, "structure": {"cell": {"a": 3.763, "c": 11.351}, "sites": [["Na", "1a", 0, 0, 0], ["Na", "1b", "1/3", "2/3", 0.4814], ["Sn", "1c", "2/3", "1/3", 0.7081], ["Ge", "1c", "2/3", "1/3", 0.2032], ["P", "1a", 0, 0, 0.3042], ["P", "1b", "1/3", "2/3", 0.8265]], "relaxed_in": "r²SCAN+rVV10", "starting_structure": "a calculated one from the Open Quantum Materials Database"}, "ground_state": {"method": "r²SCAN+rVV10", "program": "dft", "energy_above_hull_meV_per_atom": 20, "magnetic_order": "none"}, "notes_on_the_results": {"notes": ["By Löwdin's projections, Sn's valence shell holds 1.52 s and 2.48 p electrons, of which the p orbital along the axis of Vzz holds 1.09 electrons, and the two across it 0.70 each on average. These counts move charge from anions to cations, so they compare only between sites with like neighbours, and to about 0.03 electron. In our tests such counts followed large changes of a gradient, but not always those of about 10%. In a few test crystals an s electron was worth about +3.6 mm/s of shift, and a p electron −0.4.", "The remaining notes are on the crystal's structure and ground state.", "At its size, the gap in r²SCAN+rVV10 is typically 20 to 40% too narrow, by our tests, and can be under half the real one."]}, "run_times": {"this_property": ["r²SCAN+rVV10 single point with electric field gradients (6 atoms, 400 k-points): 18 s on 4 vCPUs (Intel Xeon).", "r²SCAN+rVV10 single point (6 atoms, 400 k-points): 29 s on 4 vCPUs (Intel Xeon).", "Together these used 3.1 vCPU-minutes."]}}